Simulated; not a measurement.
{"formula": "CsBa2Zn2F9", "space_group": "R3m", "property": "relaxed structure and formation energy", "method": {"name": "r²SCAN", "program": "dft", "known_error": "On oxides and halides in our tests, it missed measured formation enthalpies by 0.07 eV per atom and volumes by 1% on average. Its competing phases and elements may have used any of our builds. Put on one zero, their energies agreed within 0.13 meV per atom in nine of ten, but about one magnetic run in fifty ended in another state."}, "notes": ["A learned potential took the relaxation's first steps, and DFT finished it. No distortion of lower symmetry was looked for, except any that an order of spins or orbitals brings, so the crystal may be unstable against one.", "The hull is built from a list of measured and predicted phases of these elements, in the same method. Most of those were relaxed by a learned potential and then loosely by DFT, which in a few left the potential's cell as it was.", "A label such as Ba1 counts that element's sites, in the structure's order.", "The formation energy is relative to bcc Cs, bcc Ba, hcp Zn and F₂ molecules.", "Our list of phases has no other structure of this formula, so none was compared.", "The relaxed crystal is itself among the listed phases, one from the Materials Project.", "The gap of a halide in r²SCAN is typically 25 to 35% too narrow, by our tests."], "values": {"formation_energy_eV_per_atom": -3.341, "energy_above_hull_meV_per_atom": 15, "cohesive_energy_eV_per_atom": 4.46, "band_gap_eV": 5.81, "gap_is_direct": true, "least_direct_gap_eV": 5.81, "density_g_per_cm3": 5.55, "volume_Å3_per_atom": 15.15, "magnetic_order": "none", "dimensions_of_bonding": 3, "is_polar": true, "nearest_neighbours_Å": {"Zn–F": 1.96, "Ba–F": 2.74, "Cs–F": 2.93}, "neighbours": {"Cs": "12 F (3 at 2.93, 6 at 2.96 and 3 at 3.12 Å) [CsF₁₂ anticuboctahedron]", "Ba1": "12 F (6 at 2.74 and 6 at 2.95 Å) [BaF₁₂ cuboctahedron]", "Ba2": "12 F (3 at 2.75, 6 at 2.99 and 3 at 3.03 Å) [BaF₁₂ anticuboctahedron]", "Zn1 and Zn2": "6 F at 1.96 to 2.14 Å [ZnF₆ octahedron, angles 83 to 101°]", "F1": "2 Zn at 2.12 and 2.14 Å (172° apart), 3 Ba (2 at 2.95 and 1 at 3.03 Å) and 1 Cs at 3.12 Å", "F2": "1 Zn at 1.97 Å, 2 Ba at 2.74 and 2.75 Å and 2 Cs at 2.96 Å", "F3": "1 Zn at 1.96 Å, 3 Ba (1 at 2.74 and 2 at 2.99 Å) and 1 Cs at 2.93 Å"}, "shortest_distances_of_other_pairs_Å": {"Cs–Zn": 3.6, "Ba–Zn": 3.62, "Cs–Ba": 3.91}, "lowest_mixture_of_other_formulas": [{"formula": "Ba6Zn7F26", "space_group": "C2/m", "share_of_atoms": 0.398, "formation_energy_eV_per_atom": -3.351, "structure_is_from": "the Materials Project"}, {"formula": "CsZnF3", "space_group": "R-3m", "share_of_atoms": 0.357, "formation_energy_eV_per_atom": -2.793, "structure_is_from": "our own calculations"}, {"formula": "BaF2", "space_group": "Fm-3m", "share_of_atoms": 0.245, "formation_energy_eV_per_atom": -4.183, "structure_is_from": "the Materials Project"}], "energy_above_that_mixture_meV_per_atom": 15}, "structure": {"cell": {"a": 5.901, "c": 21.1}, "sites": [["Cs", "3a", 0, 0, 0], ["Ba", "3a", 0, 0, 0.2162], ["Ba", "3a", 0, 0, 0.4242], ["Zn", "3a", 0, 0, 0.6111], ["Zn", "3a", 0, 0, 0.8245], ["F", "9b", 0.1592, 0.8408, 0.5455], ["F", "9b", 0.1615, 0.8385, 0.32], ["F", "9b", 0.1689, 0.8311, 0.7804]], "relaxed_in": "r²SCAN", "before_relaxation": {"source": "a calculated one from the Materials Project", "space_group": "R3m", "cell": {"a": 6.003, "c": 21.504}, "sites": [["Cs", "3a", 0, 0, 0], ["Ba", "3a", 0, 0, 0.2154], ["Ba", "3a", 0, 0, 0.4223], ["Zn", "3a", 0, 0, 0.6104], ["Zn", "3a", 0, 0, 0.8239], ["F", "9b", 0.1593, 0.8407, 0.5451], ["F", "9b", 0.1612, 0.8388, 0.3189], ["F", "9b", 0.169, 0.831, 0.7803]]}}, "notes_on_the_results": {"notes": ["Through its 12 F, Ba1 shares faces with 4 Ba and 6 Zn, and corners with 6 Ba. Through its 12 F, Ba2 shares faces with 4 Ba and 4 Zn, and corners with 6 Ba and 3 Zn. Through its 6 F, Zn1 shares faces with 4 Ba, and corners with 3 Ba and 3 Zn (Zn–F–Zn 172°). Through its 6 F, Zn2 shares faces with 6 Ba, and corners with 3 Zn (Zn–F–Zn 172°). That count leaves out Cs.", "No moments survive from a start with parallel spins.", "The band gap is direct, at Γ."]}, "run_times": {"relaxation_and_ground_state": ["The learned potential PET-MAD, first guess at the structure, which DFT may not use (14 atoms): 13 s on 4 vCPUs (AMD EPYC).", "r²SCAN single point, 2 runs (14 atoms): 16 s (50 k-points, spin-polarised) and 24 s (196 k-points) on 4 vCPUs (Intel Xeon).", "r²SCAN relaxation (14 atoms, 50 k-points, 5 steps): 19 s on 4 vCPUs (Intel Xeon).", "r²SCAN single point with band energies, 2 runs (14 atoms, 50 k-points): 11 s (bands at 3 k-points) and 29 s (bands at 48 k-points) on 4 vCPUs (Intel Xeon).", "Together these used 7.5 vCPU-minutes."]}}